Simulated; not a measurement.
{"formula": "PtGeSe", "space_group": "Pca2_1", "property": "piezoelectric response", "method": {"name": "r²SCAN, from the Berry phases and stresses of strained cells, the Born charges and the vibrations at Γ, at 0 K", "program": "dft", "known_error": "In our tests of r²SCAN on three crystals like wurtzite, d₃₃ was 2 to 20% from the measured one, and a soft crystal's coefficients, or those whose electrons' and atoms' parts largely cancel, can be much further off."}, "notes": ["The coefficients are the independent ones of one domain, in Voigt's notation, with x along a and y in the plane of a and b. e is for a held strain, and d for a free crystal.", "The values leave out spin–orbit coupling."], "structure": {"cell": {"a": 6.054, "b": 6.111, "c": 6.025}, "sites": [["Pt", "4a", -0.0095, 0.2605, 0], ["Ge", "4a", 0.1177, 0.6253, 0.1212], ["Se", "4a", 0.1166, 0.1368, 0.3886]], "relaxed_in": "r²SCAN", "starting_structure": "a measured one from the Crystallography Open Database"}, "values": {"largest_longitudinal_e_C_per_m2": 0.26, "largest_longitudinal_d_pC_per_N": 1.8, "largest_shear_d_pC_per_N": 3.4, "size_of_hydrostatic_d_pC_per_N": 0.4, "largest_longitudinal_g_mV_m_per_N": 8.2, "largest_thickness_coupling_k2_percent": 0.1, "largest_shear_thickness_coupling_k2_percent": 0.3, "largest_clamped_film_e31f_C_per_m2": 0.34, "largest_harvesting_figure_GPa": 0.5, "e_C_per_m2": {"e15": -0.22, "e24": 0.01, "e31": -0.25, "e32": 0.34, "e33": 0.04}, "d_pC_per_N": {"d15": -3.4, "d24": 0.1, "d31": -1.4, "d32": 1.6, "d33": 0.1}, "elastic_constants_GPa": {"C11": 272, "C12": 69.5, "C13": 67.3, "C22": 259, "C23": 62.2, "C33": 279, "C44": 62.7, "C55": 65.8, "C66": 63.7}}, "ground_state": {"method": "r²SCAN", "program": "dft", "energy_above_hull_meV_per_atom": 0, "magnetic_order": "none"}, "notes_on_the_results": {"notes": ["The longitudinal e is largest in size along (x, y, z) = (0.83, 0.00, 0.56), at −0.26 C/m². Of that, +0.18 comes from the electrons with the atoms held, and −0.44 from the atoms' shifts.", "A plate's most nearly longitudinal thickness vibration has a coupling k² of up to 0.1%, with the plate's normal along (x, y, z) = (0.81, 0.00, 0.59). Along it, the static permittivity with the cell held is 24.8, and the stiffness against stretching is 240 GPa. A shear thickness vibration's k² is up to 0.3%, with the normal along a. Its motion is along (x, y, z) = (0.00, 0.00, 1.00), with an e of 0.22 C/m² in size and a stiffness at zero field of 65.8 GPa. The static permittivity along that normal is 24.4.", "In a film that its substrate holds in the plane, the transverse coefficient e₃₁,f, which is the charge on its faces for a stretch in the plane, is up to 0.34 C/m² in size, with the film's normal along (x, y, z) = (0.40, 0.00, 0.92). With that normal, e₃₁,f is +0.34 C/m² for a stretch along (x, y, z) = (0.00, 1.00, 0.00), against −0.05 for one across that. Of the +0.34, +0.58 comes from the electrons with the atoms held, and −0.24 from the atoms' shifts, to which the vibration at 180 cm⁻¹ (81% Se and 16% Ge, by kinetic energy) gives −0.28. The harvesting figure e₃₁,f²/ε is up to 0.5 GPa, with the normal along (x, y, z) = (0.41, 0.00, 0.91), where the film's relative permittivity is 25.4.", "In size, the largest longitudinal d is 1.8 pC/N, along (x, y, z) = (0.82, 0.00, 0.57). The largest voltage coefficient g of a plate with electrodes on its faces, which is d over the free crystal's permittivity, both along its normal, is 8.2 mV m/N, along (x, y, z) = (0.82, 0.00, 0.57). The largest shear coefficient of any cut is 3.4 pC/N in size, with the field along a, and the shear in a plane that contains the field. The hydrostatic coefficient, which is the polarisation that an equal pressure on all sides gives, is 0.4 pC/N in size. For a field along the polar axis, in whichever sense gives the larger result, the least of the three principal strain coefficients is −1.4 pC/N.", "The remaining notes are on the crystal's structure and ground state.", "At its size, the gap in r²SCAN is typically 20 to 40% too narrow, by our tests, and can be under half the real one."]}, "run_times": {"this_property": ["r²SCAN DFPT Γ-point phonons, permittivity and Born charges with their ground state (12 atoms, 96 k-points, 8×8×8 k-mesh for the density and further k-points of its own for the field's response): 3.2 min on 16 vCPUs (AMD EPYC).", "r²SCAN single point with Berry-phase polarisation, 7 runs (12 atoms, 6×6×6 k-mesh): 2.2 to 2.5 min each on 4 vCPUs (AMD EPYC), summing to 17 min.", "Together these used 2.0 vCPU-hours."]}}